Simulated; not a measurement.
{"formula": "LaOs2", "space_group": "P6_3/mmc", "property": "Bader charges", "method": {"name": "r²SCAN, with Bader's analysis of the density", "program": "our DFT code", "known_error": "In our tests on over 100 crystals, our DFT code's and VASP's mean charges of an element differed by 0.01 e in the median, and by about 0.3 e at most, in perchlorates, where our DFT code's match a calculation with all the electrons."}, "notes": ["A Bader charge is not an oxidation state: in a salt it's usually smaller, and in an alloy it also counts how the atoms share the space.", "Our own script averages the atoms' charges, and gives any maximum of the density on a bond between two like atoms of a non-metal or metalloid to those atoms.", "Electrons between the atoms, as in an electride, count as an atom's unless the density has a maximum there.", "The values leave out spin–orbit coupling."], "values": {"mean_charges_e": {"La": 1.39, "Os": -0.7}, "mean_basin_volumes_Å3": {"La": 18.5, "Os": 19.5}}, "structure": {"cell": {"a": 5.337, "c": 9.326}, "sites": [["La", "4f", "1/3", "2/3", 0.065], ["Os", "2a", 0, 0, 0], ["Os", "6h", 0.8309, 0.6618, 0.25]], "relaxed_in": "r²SCAN", "starting_structure": "a calculated one from the Materials Project"}, "ground_state": {"method": "r²SCAN", "program": "our DFT code", "energy_above_hull_meV_per_atom": 55, "magnetic_order": "none"}, "run_times": {"this_property": ["Our DFT code, r²SCAN single point with Bader charges (12 atoms, 486 k-points): 63 s on 4 vCPUs (AMD EPYC)."]}}